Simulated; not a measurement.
{"formula": "ZrAg2Zn", "space_group": "F-43m", "property": "plasma frequency and Fermi velocity", "method": {"name": "r²SCAN", "program": "The DFT code and BoltzTraP2 26.3.1", "known_error": "In our tests on 28 metals, its plasma frequencies missed the measured ones by 13% in the median and were mostly too high, most of all in the magnets Fe and FeSn, at 1.7 and 2.6 times the measured."}, "notes": ["BoltzTraP2 interpolated the bands from 256 irreducible k-points. The sums over the Fermi surface are at 300 K, without spin–orbit coupling. The plasma frequency is Drude's, unscreened. All electrons are taken to have one mean free path λ, which isn't calculated. Correlations that make electrons heavier are left out."], "values": {"plasma_frequency_eV": 3.93, "rms_fermi_velocity_1e5_m_per_s": 5.17, "resistivity_times_mean_free_path_1e-16_ohm_m2": 17.3}, "structure": {"cell": {"a": 6.539}, "sites": [["Zr", "4a", 0, 0, 0], ["Ag", "4b", 0.5, 0.5, 0.5], ["Ag", "4c", 0.25, 0.25, 0.25], ["Zn", "4d", 0.75, 0.75, 0.75]], "relaxed_in": "r²SCAN", "starting_structure": "a calculated one from the Open Quantum Materials Database"}, "ground_state": {"method": "r²SCAN", "program": "dft", "energy_above_hull_meV_per_atom": 80, "magnetic_order": "none"}, "notes_on_the_results": {"notes": ["On their own k-mesh, these sums have 0.39 states per eV and atom at the Fermi level."]}, "run_times": {"this_property": ["r²SCAN single point with band energies, 5 runs (4 atoms, 9×9×9 k-mesh): from 6 s (bands at 45 k-points) to 20 s (bands at 320 k-points) on 4 vCPUs (AMD EPYC), summing to 65 s.", "BoltzTraP2, band interpolation and Boltzmann transport, 3 runs (4 atoms, 4 bands): from 7 s (45 irreducible k-points) to 8 s (256 irreducible k-points) on 4 vCPUs (AMD EPYC), summing to 23 s.", "Together these used 5.9 vCPU-minutes."]}}